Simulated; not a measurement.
{"formula": "GeO2", "space_group": "P3_121", "property": "relaxed structure and ground state", "method": {"name": "BEEF-vdW", "program": "VASP 6.6.1", "in_general": "The crystal is relaxed with density functional theory in VASP, a plane-wave PAW code, using BEEF-vdW, a nonlocal van der Waals functional that was trained on molecules, solids and surfaces, with spin. DFT starts from a learned potential's guess (PET-MAD or PET-OMat) where that lies near the starting structure, and from the starting structure too where the guess goes far. A few collinear magnetic orders are tried wherever a moment survives, and the relaxation keeps the starting symmetry unless such an order lowers it. All this is at 0 K, for perfectly ordered crystals, without zero-point energy, spin–orbit coupling or a Hubbard U. VASP gives the energies, forces and stresses, and our own optimiser moves the atoms and the cell, with the stress corrected for the finite cutoff."}, "values": {"volume_Å3_per_atom": 14.48, "density_g_per_cm3": 4.0, "formation_energy_eV_per_atom": -1.593, "band_gap_eV": 3.28, "least_direct_gap_eV": 3.35, "magnetic_order": "none"}, "structure": {"cell": {"a": 5.098, "c": 5.789}, "sites": [["Ge", "3a", 0.4556, 0, "1/3"], ["O", "6c", 0.0992, 0.7025, 0.4257]], "relaxed_in": "BEEF-vdW", "starting_structure": "a measured one from the Crystallography Open Database", "before_relaxation": {"space_group": "P3_121", "cell": {"a": 4.989, "c": 5.653}, "sites": [["Ge", "3a", 0.4512, 0, "1/3"], ["O", "6c", 0.0952, 0.6978, 0.4238]]}}, "measured": ["Measured at 298 K: a = 4.989 Å and c = 5.653 Å (Lignie et al., Journal of Applied Crystallography, 2012; COD 2300365). The relaxed volume is 6.9% larger. In the measured cell, the relaxed fractional coordinates put every atom within 0.03 Å of its measured place."], "notes_on_the_results": {"notes": ["Relaxed GeO₂: space group P3_121, 9 atoms in the primitive cell, 14.48 Å³ per atom, 4.00 g/cm³", "Neighbours: Ge has 4 O at 1.77 Å [GeO₄ tetrahedron, angles 107 to 113°]. O has 2 Ge at 1.77 Å (131° apart). The shortest Ge–Ge distance is 3.22 Å.", "Formation energy: −1.593 eV per atom, from Ge (space group Fd-3m) and O₂ molecules.", "Magnetism: no moments survive from a start with parallel spins.", "Band gap (BEEF-vdW): 3.28 eV, indirect, from K to Γ. The least direct gap is 3.35 eV, at Γ."]}, "run_times": {"this_calculation": ["VASP, BEEF-vdW single point, 2 runs (9 atoms): 37 s (4×4×4 k-mesh, spin-polarised, light settings) and 53 s (144 k-points) on 16 vCPUs (AMD EPYC).", "The learned potential PET-OMat, finite-difference Hessian to precondition DFT's relaxation (9 atoms): 11 s on 4 vCPUs (AMD EPYC).", "VASP, BEEF-vdW relaxation (9 atoms, 4×4×4 k-mesh, 3 steps): 88 s on 16 vCPUs (AMD EPYC).", "VASP, BEEF-vdW single point with band energies (9 atoms, 100 k-points, bands at 95 k-points): 3.3 min on 16 vCPUs (AMD EPYC).", "Together these used 1.7 vCPU-hours."]}}